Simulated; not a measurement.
{"material": "amorphous SiO₂/largely crystalline HfO₂ with an oxide layer of 75% Gd and 25% Th", "family": "dipole layers between amorphous silica and largely crystalline hafnia", "design": {"dopant": "Gd", "codopant": "Th", "share": 25}, "added_cations_1e14_per_cm2": {"Gd": 5.44, "Th": 1.81}, "method": "Learned potentials made this structure. NEP89 quenched the two films, and PET-MAD relaxed them, and then, with every mass set to 25 u, melted the middle of the stack at 5000 K, held it at 3200 K for 4.5 ps, cooled it to 1400 K in 9 ps and then to 100 K, and relaxed it. r²SCAN in VASP at 420 eV (PAW, Γ point, dipole correction) then relaxed it for up to 12 steps, towards 0.12 eV/Å. Atoms tagged 0 stayed where the potentials put them, and those tagged 2 moved as one body. A threshold shift is the vacuum step of a blank, which is the same stack with a layer of HfO₂, less this stack's. The learned potential is poor for open 4f shells, so it melted Y in place of Gd, and only the DFT relaxation tells the two apart. There Gd is trivalent, with its 4f electrons held in the core, so their levels are left out of the gap. Our DFT code has no PAW file of Eu, Gd or Yb with 4f in the core, so VASP calculated these cells. The undoped ones are our DFT code's.", "check_against_measurements": "This method missed its check: for six elements, differences between mean shifts were 0.32 V off, where 0.25 was allowed and predicting no change gives 0.44. That supports a large change's direction, and not its size. The other quantities are unchecked. Measured with Gd alone, in other stacks: about −0.35 V from a cap of unknown dose, though +0.11 V without the gate's silicon overlayer (Caraveo-Frescas et al., Applied Physics Letters, 2012). No measured shift was compared for Th.", "limits": "There is no silicon channel, gate metal or fixed charge, and the layer was put at the interface by hand. The potentials have no explicit long-range electrostatics. PET-MAD's energies favour large dipoles more than r²SCAN's do, so it probably exaggerates differences between layers. The slab's free faces can set its gap. The melt's height is fixed by an assumed volume for each oxide, which the added thickness mostly repeats.", "note": "This is one small glass. Its step scatters from glass to glass by 0.6 to 1.2 V, depending on the layer, so only the mean of many is a prediction. A state's shares are of its weight inside VASP's PAW spheres, and another division would give other shares.", "zero_of_the_shifts": "The blank only adds HfO₂ to HfO₂, which should shift nothing, yet its vacuum step lies 0.26 ± 0.05 V from that of the stack with no layer, for an unknown cause. So the zero of these shifts is unsure by about that much, and those from the blank were mostly more negative than the measured ones.", "threshold_shift_of_all_cells_V": {"mean": -0.355, "standard_error": 0.073, "cells": 128, "mean_from_the_stack_with_no_layer": -0.09}, "r2SCAN": {"vacuum_step_hafnia_less_silica_eV": -1.329, "slab_gap_eV": 4.12, "highest_filled_state_shares": {"O": 0.9, "Si": 0.0, "Hf": 0.08, "Gd": 0.02, "Th": 0.0}, "lowest_empty_state_shares": {"O": 0.14, "Si": 0.0, "Hf": 0.85, "Gd": 0.0, "Th": 0.0}, "threshold_shift_V": 0.158, "largest_force_left_eV_per_angstrom": 0.123, "dopants": {"Gd": {"effective_coordination_number": 5.04, "oxygen_bond_angstrom": 2.281, "share_of_its_oxygens_on_Si": 0.27, "share_of_its_oxygens_on_Hf": 0.64}, "Th": {"effective_coordination_number": 5.1, "oxygen_bond_angstrom": 2.3, "share_of_its_oxygens_on_Si": 0.4, "share_of_its_oxygens_on_Hf": 0.4}}, "Si_O_Si_bridges": 43, "oxygens_on_one_Si": 10, "O_O_bonds": 0}, "structure_from_the_learned_potentials": {"cell_angstrom": [10.5, 10.5, 29.0], "elements": "O O O O O Si Si O O O O O O O Si O O Si O O O Si Si Si Si O O Si O O O Si O Si O O O O O O O Si O O O Si O Si O O Si Si O O Si O Si O O Si Si O O O Si O Si O O Si O Si Hf Hf Hf Hf Hf O O O O Hf O O Hf O Hf Hf Hf O O O O Hf O Hf O O O O O O O O O O O O O O O Hf Hf O Hf O Hf O O O Hf O Hf O O O O Hf O Hf O Hf Hf Hf O O O O O O O O O Hf O Gd Gd Gd O Gd Th O O O O O O O O Th O Gd O Gd O", "tags": "111011110011111000011110100010110000011011011000010000010010110001100001212121212122212122111222111222212211211212212212111122111111212212212211111111111111111111111", "positions_angstrom": [[3.895, 3.376, 16.222], [2.385, 8.286, 10.494], [2.146, 4.848, 9.938], [6.349, 4.383, 5.572], [6.87, 8.931, 9.121], [3.335, 7.603, 11.617], [1.91, 4.934, 11.566], [4.615, 6.942, 10.858], [3.03, 7.819, 5.924], [0.044, 4.913, 8.302], [10.413, 0.384, 9.695], [4.369, 6.09, 16.388], [7.398, 9.941, 11.484], [8.314, 3.965, 11.795], [5.015, 4.601, 16.328], [4.617, 9.996, 6.092], [5.6, 1.878, 5.578], [1.66, 4.864, 8.358], [2.139, 3.711, 7.326], [2.326, 6.424, 12.164], [7.288, 7.347, 11.185], [6.906, 3.475, 11.158], [2.512, 9.192, 9.187], [7.954, 4.515, 5.836], [6.096, 6.379, 10.595], [3.749, 8.804, 8.273], [10.024, 2.492, 7.257], [2.183, 3.877, 5.705], [6.759, 2.933, 9.62], [4.959, 3.397, 7.651], [3.612, 1.232, 12.027], [9.749, 3.565, 12.442], [3.728, 3.622, 5.275], [8.817, 10.15, 5.972], [9.662, 0.844, 5.24], [1.021, 2.878, 5.11], [1.15, 9.013, 8.27], [6.24, 2.395, 12.13], [6.394, 6.348, 8.999], [2.187, 6.271, 7.763], [0.326, 4.69, 11.916], [3.039, 1.502, 10.55], [5.723, 0.973, 8.05], [9.317, 8.634, 9.823], [2.832, 0.182, 9.657], [6.803, 7.678, 8.123], [1.872, 5.429, 5.297], [10.202, 9.527, 8.754], [5.679, 7.827, 6.954], [3.277, 4.814, 18.446], [5.149, 3.364, 6.023], [10.038, 2.383, 5.63], [9.385, 9.998, 7.473], [8.171, 4.303, 7.451], [5.798, 0.552, 6.468], [4.202, 2.379, 9.832], [9.48, 3.697, 8.199], [8.848, 3.365, 5.09], [10.086, 2.036, 11.948], [4.233, 8.568, 6.759], [7.796, 8.772, 10.479], [9.561, 2.932, 9.63], [7.244, 10.468, 6.089], [8.555, 5.945, 5.319], [9.135, 7.288, 6.039], [1.598, 2.259, 10.404], [5.44, 2.39, 8.811], [8.223, 7.359, 7.398], [0.26, 7.228, 6.216], [1.817, 6.752, 6.252], [8.934, 8.699, 5.237], [0.029, 1.828, 10.374], [0.942, 1.36, 23.474], [4.897, 4.75, 19.764], [3.536, 3.111, 22.389], [0.068, 8.417, 19.815], [8.784, 6.611, 22.366], [3.778, 3.034, 20.272], [2.42, 4.859, 22.094], [6.203, 6.463, 19.607], [7.665, 4.862, 22.081], [2.392, 3.046, 17.935], [4.907, 3.115, 23.863], [7.349, 10.105, 23.899], [6.201, 1.359, 23.485], [9.097, 10.044, 20.16], [3.537, 6.612, 22.386], [7.747, 3.044, 18.462], [8.782, 10.11, 22.365], [2.093, 3.108, 23.91], [3.886, 8.291, 18.124], [0.998, 6.422, 19.48], [5.099, 1.388, 14.268], [6.202, 4.86, 23.483], [10.151, 3.11, 23.841], [0.946, 4.858, 23.476], [8.779, 4.913, 18.286], [6.374, 10.135, 19.974], [5.878, 4.4, 14.936], [4.946, 1.367, 21.904], [4.947, 8.361, 21.902], [7.35, 6.611, 23.897], [2.092, 6.611, 23.903], [8.846, 10.115, 16.564], [7.666, 8.36, 22.078], [10.193, 1.364, 21.884], [6.269, 3.123, 19.892], [9.012, 3.15, 20.241], [10.194, 8.364, 21.886], [1.091, 3.448, 16.458], [1.106, 10.151, 19.997], [6.203, 8.358, 23.481], [7.763, 6.719, 18.425], [7.35, 3.112, 23.899], [0.945, 8.362, 23.474], [3.781, 6.658, 20.231], [3.535, 10.114, 22.386], [4.906, 10.114, 23.858], [9.19, 8.214, 18.272], [2.091, 10.111, 23.907], [2.452, 10.122, 17.601], [9.03, 6.63, 20.268], [5.106, 1.306, 19.808], [6.041, 4.884, 11.266], [10.152, 6.612, 23.84], [4.906, 6.612, 23.862], [1.0, 3.314, 19.479], [5.118, 8.449, 19.794], [3.877, 10.091, 20.226], [2.577, 6.716, 18.167], [5.933, 4.282, 17.676], [10.195, 4.883, 19.825], [8.783, 3.111, 22.366], [0.112, 1.362, 19.821], [2.418, 1.363, 22.091], [10.194, 4.859, 21.888], [6.566, 1.259, 18.058], [2.421, 8.364, 22.093], [4.944, 4.865, 21.903], [1.312, 8.484, 18.118], [10.15, 10.116, 23.84], [7.665, 1.36, 22.088], [9.146, 1.444, 18.419], [7.931, 10.135, 18.448], [7.248, 6.571, 16.49], [4.588, 3.182, 13.261], [8.139, 4.8, 15.388], [10.088, 1.445, 16.355], [3.759, 1.425, 18.142], [1.034, 5.066, 14.971], [5.413, 8.118, 16.083], [1.222, 1.277, 17.989], [9.735, 3.696, 14.058], [8.293, 2.932, 16.465], [6.566, 8.566, 18.07], [9.814, 6.276, 15.256], [1.685, 6.589, 16.398], [3.94, 8.618, 12.702], [4.047, 10.049, 16.314], [5.506, 10.336, 12.731], [2.704, 4.005, 12.626], [5.147, 1.413, 16.349], [1.154, 10.097, 16.057], [10.387, 8.268, 16.328], [6.243, 9.283, 14.532]]}, "structure_after_r2SCAN": {"cell_angstrom": [10.5, 10.5, 29.0], "elements": "O O O O O Si Si O O O O O O O Si O O Si O O O Si Si Si Si O O Si O O O Si O Si O O O O O O O Si O O O Si O Si O O Si Si O O Si O Si O O Si Si O O O Si O Si O O Si O Si Hf Hf Hf Hf Hf O O O O Hf O O Hf O Hf Hf Hf O O O O Hf O Hf O O O O O O O O O O O O O O O Hf Hf O Hf O Hf O O O Hf O Hf O O O O Hf O Hf O Hf Hf Hf O O O O O O O O O Hf O Gd Gd Gd O Gd Th O O O O O O O O Th O Gd O Gd O", "tags": "111011110011111000011110100010110000011011011000010000010010110001100001212121212122212122111222111222212211211212212212111122111111212212212211111111111111111111111", "positions_angstrom": [[3.761, 3.154, 15.845], [2.489, 8.498, 10.571], [2.115, 4.832, 9.936], [6.349, 4.383, 5.572], [6.888, 8.918, 9.137], [3.314, 7.581, 11.635], [1.798, 4.936, 11.542], [4.583, 6.933, 10.835], [3.03, 7.819, 5.924], [0.044, 4.913, 8.302], [10.404, 0.372, 9.672], [4.182, 5.855, 16.087], [7.501, 9.9, 11.49], [8.248, 3.893, 11.832], [4.855, 4.385, 16.041], [4.617, 9.996, 6.092], [5.6, 1.878, 5.578], [1.66, 4.864, 8.358], [2.139, 3.711, 7.326], [2.212, 6.446, 12.047], [7.26, 7.312, 11.173], [6.864, 3.437, 11.125], [2.515, 9.251, 9.156], [7.954, 4.515, 5.836], [6.064, 6.352, 10.567], [3.749, 8.804, 8.273], [10.024, 2.492, 7.257], [2.183, 3.877, 5.705], [6.776, 2.937, 9.569], [4.959, 3.397, 7.651], [3.515, 1.125, 11.894], [9.697, 3.456, 12.409], [3.728, 3.622, 5.275], [8.817, 10.15, 5.972], [9.662, 0.844, 5.24], [1.021, 2.878, 5.11], [1.15, 9.013, 8.27], [6.167, 2.306, 11.998], [6.372, 6.344, 8.977], [2.187, 6.271, 7.763], [0.218, 4.644, 11.888], [2.997, 1.516, 10.433], [5.723, 0.973, 8.05], [9.347, 8.587, 9.809], [2.784, 0.3, 9.41], [6.803, 7.678, 8.123], [1.872, 5.429, 5.297], [10.202, 9.527, 8.754], [5.679, 7.827, 6.954], [3.102, 4.57, 18.156], [5.149, 3.364, 6.023], [10.038, 2.383, 5.63], [9.385, 9.998, 7.473], [8.171, 4.303, 7.451], [5.798, 0.552, 6.468], [4.2, 2.425, 9.826], [9.48, 3.697, 8.199], [8.848, 3.365, 5.09], [10.056, 1.958, 11.87], [4.233, 8.568, 6.759], [7.841, 8.724, 10.481], [9.522, 2.93, 9.62], [7.244, 10.468, 6.089], [8.555, 5.945, 5.319], [9.135, 7.288, 6.039], [1.566, 2.298, 10.329], [5.441, 2.396, 8.802], [8.223, 7.359, 7.398], [0.26, 7.228, 6.216], [1.817, 6.752, 6.252], [8.934, 8.699, 5.237], [0.012, 1.822, 10.314], [0.691, 1.083, 23.163], [4.703, 4.482, 19.466], [3.285, 2.834, 22.078], [-0.151, 8.149, 19.539], [8.534, 6.334, 22.055], [3.517, 2.766, 19.946], [2.169, 4.582, 21.782], [5.957, 6.194, 19.304], [7.414, 4.584, 21.77], [2.222, 2.767, 17.84], [4.656, 2.838, 23.551], [7.098, 9.828, 23.588], [5.95, 1.082, 23.174], [8.857, 9.758, 19.861], [3.286, 6.335, 22.075], [7.541, 2.766, 18.204], [8.532, 9.833, 22.054], [1.842, 2.831, 23.599], [3.707, 8.032, 17.817], [0.755, 6.151, 19.219], [5.038, 1.236, 14.039], [5.951, 4.583, 23.171], [9.9, 2.833, 23.53], [0.695, 4.581, 23.165], [8.564, 4.659, 17.936], [6.135, 9.849, 19.73], [5.787, 4.246, 14.685], [4.695, 1.09, 21.593], [4.696, 8.084, 21.591], [7.099, 6.334, 23.586], [1.841, 6.334, 23.592], [8.7, 9.879, 16.34], [7.415, 8.083, 21.767], [9.943, 1.087, 21.573], [6.026, 2.858, 19.612], [8.756, 2.924, 19.949], [9.943, 8.087, 21.575], [0.949, 3.214, 16.369], [0.836, 9.86, 19.858], [5.952, 8.081, 23.17], [7.54, 6.484, 18.146], [7.099, 2.835, 23.588], [0.694, 8.084, 23.162], [3.534, 6.41, 19.937], [3.284, 9.837, 22.074], [4.655, 9.837, 23.546], [8.998, 7.925, 17.989], [1.84, 9.834, 23.595], [2.326, 9.859, 17.32], [8.767, 6.327, 19.97], [4.916, 1.015, 19.535], [6.008, 4.853, 11.215], [9.902, 6.335, 23.529], [4.655, 6.335, 23.551], [0.766, 3.04, 19.277], [4.907, 8.198, 19.495], [3.632, 9.825, 19.9], [2.38, 6.485, 17.98], [5.733, 4.019, 17.406], [9.953, 4.617, 19.526], [8.532, 2.834, 22.055], [-0.093, 1.063, 19.559], [2.167, 1.086, 21.78], [9.943, 4.582, 21.577], [6.408, 0.976, 17.878], [2.17, 8.087, 21.782], [4.693, 4.588, 21.592], [1.147, 8.272, 17.917], [9.899, 9.839, 23.528], [7.414, 1.083, 21.776], [8.962, 1.195, 18.165], [7.76, 9.863, 18.145], [7.056, 6.386, 16.212], [4.457, 3.067, 13.143], [8.044, 4.589, 15.242], [9.945, 1.23, 16.094], [3.609, 1.186, 17.868], [1.035, 4.783, 14.809], [5.212, 7.892, 15.747], [1.079, 0.971, 17.812], [9.727, 3.405, 14.019], [8.017, 2.603, 16.222], [6.365, 8.313, 17.81], [9.732, 6.031, 14.972], [1.52, 6.382, 16.218], [3.958, 8.414, 12.851], [3.921, 9.82, 16.056], [5.499, 10.219, 12.591], [2.536, 4.037, 12.671], [5.059, 1.194, 16.118], [1.051, 9.856, 15.806], [10.237, 8.008, 16.024], [6.212, 9.281, 14.44]]}, "run_times": ["melt and quench of 2 cells with the learned potential PET-MAD, 64 runs (165 atoms): 2,091 to 6,829 s each on 4 vCPUs (AMD EPYC, Intel Xeon).", "r²SCAN relaxation in VASP, 128 runs (165 atoms): 1,042 to 4,880 s each on 16 vCPUs (AMD EPYC, Intel Xeon).", "HSE06 single point in VASP, 4 runs (165 atoms): 1,781 to 2,546 s each on 16 vCPUs (AMD EPYC)."]}